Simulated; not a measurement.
{"formula": "Mn3O2F6", "space_group": "Pc", "property": "magnetic moments under pressure", "method": {"name": "r²SCAN+U (U = 1.7 eV on Mn), from cells of slightly less and more volume with the shape and atoms relaxed, at 0 K", "program": "dft", "known_error": "In our tests of r²SCAN on three strongly magnetic metals, the net moment's fall with pressure was within 12% of the measured one in two of them, but three times too small in YFe₂, and in 29 crystals whose d ln m/d ln V was 1 or more, another meta-GGA found no magnetic order in half, and typically differed by a factor of two in the rest."}, "notes": ["The remaining notes are on the crystal's structure and ground state.", "r²SCAN+U can choose the wrong magnetic order, or give one to a crystal that really has none."], "caution": "The crystal's structure or ground state is in some doubt; see the notes after the results.", "values": {"log_moment_slope_with_log_volume": 0.16, "hydrostatic_bulk_modulus_GPa": 81.5}, "structure": {"cell": {"a": 5.407, "b": 4.701, "c": 9.869, "beta": 95.06}, "sites": [["Mn", "2a", 0, 0.2232, 0], ["Mn", "2a", 0.227, 0.2334, 0.7448], ["Mn", "2a", 0.4786, 0.2733, 0.4905], ["O", "2a", 0.2098, 0.0679, 0.5664], ["O", "2a", 0.2505, 0.408, 0.9173], ["F", "2a", 0.0424, 0.4159, 0.1604], ["F", "2a", 0.4394, 0.0976, 0.3254], ["F", "2a", 0.5147, 0.4213, 0.6652], ["F", "2a", 0.73, 0.0268, 0.0593], ["F", "2a", 0.7641, 0.4907, 0.437], ["F", "2a", 0.9481, 0.0529, 0.829]], "relaxed_in": "r²SCAN+U (U = 1.7 eV on Mn)", "starting_structure": "a calculated one from the Materials Project"}, "ground_state": {"method": "r²SCAN+U", "program": "dft", "energy_above_hull_meV_per_atom": 63, "magnetic_order": "ferromagnetic", "kind_of_order_is_decided_in_this_method": false}, "notes_on_the_results": {"notes": ["With 2% less and more volume (steps of 0.02 in ln V), and the shape and atoms relaxed, in the same magnetic order, the pressure changes by +1.67 and −1.58 GPa, which is a bulk modulus of 81.5 GPa. Each 1% of volume changes a by 0.40%, b by 0.23% and c by 0.34%, and the angles too.", "The integral of the spin density's size, which is 1.06 μB per atom, changes by −0.32% when squeezed and by +0.33% when stretched, so d ln m/d ln V is 0.16. The net moment doesn't change.", "The remaining notes are on the crystal's structure and ground state.", "The crystal comes out as a metal with its U, which suits insulators: a U favours moments, and an order of charges or orbitals that would open a gap can be missed."]}, "run_times": {"this_property": ["r²SCAN+U relaxation in a fixed cell, 9 runs (22 atoms, 360 k-points, spin-polarised): from 93 s (1 step) to 17 min (9 steps) on 16 vCPUs, summing to 59 min."]}}